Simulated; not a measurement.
{"formula": "ZrP2O7", "space_group": "Pnnm", "property": "point defect", "of": {"defect": "interstitial H"}, "method": {"name": "r²SCAN supercell at one k-point, searched from several starting structures in PBEsol, corrected for its size, and set against HSE06's band edges", "program": "VASP 6.6.1, with our DFT code for the band edges and the permittivity, and pydefect 0.10.1 for the correction"}, "notes": ["Charges from +1 to −1 were calculated, in a supercell of 80 atoms whose images lie 10.9 Å apart. There, at one mean-value k-point, away from Γ, VASP relaxed eleven defect structures with PBEsol, and then, with r²SCAN, the best at each charge that the defect held. A relaxation stops, often at its first step in the second functional, once it is predicted to gain under 4 meV more in the first or 8 meV in the second, and that gain is counted. One that runs out of steps may have up to 50 meV left. The size correction (after Kumagai and Oba) uses a static permittivity of 7.8 to 8.3 by axis.", "Only its likeliest places were calculated, so a lower one may have been missed. Only the nearest neighbours are listed, so longer bonds may be left out.", "The remaining notes are on the crystal's structure and ground state.", "A real form can lie above another if it is made at high pressure or temperature. DFT can also misrank two forms, as r²SCAN puts rutile above anatase, and hcp Co above bcc.", "The gap in r²SCAN is typically 20 to 30% too narrow, by our tests."], "caution": "Some of these results are doubtful; see the notes after them.", "structure": {"cell": {"a": 6.797, "b": 8.482, "c": 5.442}, "sites": [["Zr", "2a", 0, 0, 0], ["P", "4g", 0.1889, 0.3932, 0], ["O", "2c", 0, 0.5, 0], ["O", "4g", 0.1189, 0.2242, 0], ["O", "8h", 0.198, 0.933, 0.2691]], "relaxed_in": "r²SCAN", "starting_structure": "a measured one from the Crystallography Open Database"}, "values": {"stable_charges": null, "transition_levels": null, "formation_energy_with_fermi_level_at_valence_band_top_eV": null, "formation_energy_with_fermi_level_in_mid_gap_eV": null}, "ground_state": {"method": "r²SCAN", "program": "our DFT code", "energy_above_hull_meV_per_atom": 19, "magnetic_order": "none"}, "notes_on_the_results": {"notes": ["The band edges are HSE06's, by our DFT code, 6.1 eV apart. Aligned by the mean electrostatic potential, HSE06's valence-band top lies 0.82 eV below r²SCAN's, and its conduction-band bottom 0.35 eV above r²SCAN's, whose gap is 4.90 eV with the supercell's settings. Unless it is said below, a deep level stays put while those edges move, so its depth changes by that edge's shift.", "The defect's levels aren't settled, since the perfect crystal itself gains by the distortion that the defect sets off.", "What follows is what came out all the same, and none of it is settled. Started from the distortion around one of the defect's states, the perfect supercell falls by 0.11 eV in PBEsol, and each state's energy may hold a gain of that kind. As the Fermi level rises through the gap, the defect's charge goes from +1 to −1. (+1/−1) lies 3.83 eV above the valence-band top and 2.24 eV below the conduction-band bottom. It takes more than one electron at once (negative U), and there the charge 0 lies 0.64 eV higher with its electron self-trapped (and its self-interaction taken out).", "At a charge of +1, it has 1 O at 0.99 Å. At a charge of −1, it has 1 P at 1.40 Å, and one P atom has moved 0.9 Å towards it.", "Formation energy, not settled: 0.99 eV with the Fermi level in mid-gap (−2.04 eV at the valence-band top and −0.45 eV at the conduction-band bottom), under the conditions of growth that favour the defect most, with a chemical potential, counted from the element at 0 K, of −0.71 eV for H, in equilibrium with H₂ gas at 1000 K and 1 bar. Steam and other gaseous compounds are counted only as solids at 0 K, so in a crystal that hydrogen reduces easily the true energy is higher. Where the energy is below zero, the defect would form until it had moved the Fermi level. From H₂ gas at 1000 K and 1 bar, whatever else that would form, H⁺ costs −2.04 eV with the Fermi level at the valence-band top.", "These further numbers aren't settled. The distortion that traps the electron costs 1.22 eV, so that its light would peak at 3.25 eV.", "The remaining notes are on the crystal's structure and ground state.", "Its volume ends 6% larger than in the measured structure from which it began, which is beyond the usual error.", "The crystal lies 19 meV per atom above another structure of this formula, one built by analogy with a form of HfP₂O₇, in space group P2_1/c."], "on_the_method": {"known_error": "This sort of defect wasn't checked systematically, but donors' levels deeper than 0.1 eV were 0.4 eV from measured ones on average, and anion vacancies' 0.6 eV; formation energies were 0.5 eV off for Schottky and Frenkel pairs, nearly all in halides, and a like calculation of neutral oxygen vacancies was 0.8 eV off."}}, "run_times": {"this_property": ["Our DFT code, r²SCAN single point (20 atoms, 36 k-points): 9 s on 4 vCPUs (Intel Xeon).", "Our DFT code, HSE06 single point with band energies (20 atoms, 24 k-points, bands at 3 k-points): 65 s on 16 vCPUs (Intel Xeon).", "Our DFT code, r²SCAN single point with band energies (20 atoms, 90 k-points, bands at 4 k-points): 20 s on 4 vCPUs (Intel Xeon).", "Our DFT code, r²SCAN DFPT Γ-point phonons, permittivity and Born charges with their ground state (20 atoms, 36 k-points, further k-points of its own for the field's response): 35 s on 16 vCPUs (AMD EPYC).", "pydefect, finite-size charge corrections, 15 runs: 2 to 4 s each on 4 vCPUs (AMD EPYC), summing to 46 s.", "Its runs, timed or not, include those on the perfect crystal, and any on an element, but not those behind its hull of competing phases."]}}